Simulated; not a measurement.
{"formula": "CaNi(SO4)2", "space_group": "C2/m", "property": "band gap and magnetic moments under pressure", "method": {"name": "r²SCAN+U (U = 2.4 eV on Ni), from cells of slightly less and more volume with the shape and atoms relaxed, at 0 K", "program": "dft", "known_error": "In our tests of r²SCAN on nine mostly stiff crystals without moments, the gap's dE/d ln V was on average 1.0 eV from the measured one and its dE/dP 7 meV per GPa, though a soft crystal's error per GPa can be many times that, and those tests say nothing of a magnet's slopes."}, "notes": ["The remaining notes are on the crystal's structure and ground state.", "In our tests on oxides of divalent Mn or Ni, the gap in r²SCAN with a U was mostly too narrow, by up to 1.8 eV.", "r²SCAN+U can choose the wrong magnetic order, or give one to a crystal that really has none."], "structure": {"cell": {"a": 7.978, "b": 5.217, "c": 6.996, "beta": 92.4}, "sites": [["Ca", "2a", 0, 0, 0], ["Ni", "2c", 0, 0, 0.5], ["S", "4i", 0.3636, 0, 0.7251], ["O", "4i", 0.248, 0, 0.5589], ["O", "4i", 0.2827, 0, 0.91], ["O", "8j", 0.0272, 0.2667, 0.2799]], "relaxed_in": "r²SCAN+U (U = 2.4 eV on Ni)", "starting_structure": "a calculated one from the Alexandria database"}, "values": {"gap_slope_with_pressure_meV_per_GPa": 33.6, "gap_slope_with_log_volume_eV": -2.16, "least_direct_gap_slope_with_log_volume_eV": -2.23, "log_moment_slope_with_log_volume": -0.01, "hydrostatic_bulk_modulus_GPa": 64.3}, "ground_state": {"method": "r²SCAN+U", "program": "dft", "energy_above_hull_meV_per_atom": 15, "band_gap_eV": 4.33, "magnetic_order": "antiferromagnetic"}, "notes_on_the_results": {"notes": ["With 2% less and more volume (steps of 0.02 in ln V), and the shape and atoms relaxed, in the same magnetic order, the pressure changes by +1.33 and −1.24 GPa, which is a bulk modulus of 64.3 GPa. Each 1% of volume changes a by 0.52%, b by 0.11% and c by 0.36%, and the angles too.", "The r²SCAN+U gap changes by +41 meV when squeezed and by −45 meV when stretched, so dE/d ln V is −2.16 eV and dE/dP is 33.6 meV per GPa.", "The least direct gap changes by +43 meV when squeezed and by −47 meV when stretched, so its dE/d ln V is −2.23 eV and its dE/dP is 34.7 meV per GPa.", "The integral of the spin density's size, which is 0.17 μB per atom, changes by +0.01% when squeezed and by −0.01% when stretched, so d ln m/d ln V is −0.01."]}, "run_times": {"this_property": ["r²SCAN+U relaxation in a fixed cell, 9 runs (24 atoms, 144 k-points, spin-polarised): from 47 s (4 steps) to 1.8 min (5 steps) on 16 vCPUs (AMD EPYC), summing to 10 min.", "r²SCAN+U single point with band energies, 3 runs (24 atoms, 144 k-points, spin-polarised): from 30 s (bands at 37 k-points) to 41 s (bands at 83 k-points) on 16 vCPUs (AMD EPYC), summing to 1.8 min.", "Together these used 3.2 vCPU-hours."]}}